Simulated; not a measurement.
{"formula": "Sc3ZrRh4", "space_group": "R-3m", "property": "electric field gradients and quadrupole couplings", "method": {"name": "r²SCAN", "program": "dft", "known_error": "In our tests on 74 crystals, 83 quadrupole couplings of various elements lay typically 10% from the measured ones, and within 25% four times in five, though small ones can be far off."}, "notes": ["The gradients are for atoms at rest. Vzz is the tensor's principal value of largest size. A coupling is the size of eQVzz/h, for the isotope's tabulated quadrupole moment Q (Stone, IAEA, INDC(NDS)-0833, 2021). A site's number counts its element's sites in the structure's order."], "caution": "Some of these results are doubtful; see the notes after them.", "structure": {"cell": {"a": 4.574, "c": 22.395}, "sites": [["Sc", "3a", 0, 0, 0], ["Sc", "6c", 0, 0, 0.252], ["Zr", "3b", 0, 0, 0.5], ["Rh", "6c", 0, 0, 0.1262], ["Rh", "6c", 0, 0, 0.3761]], "relaxed_in": "r²SCAN", "starting_structure": "a calculated one from the Alexandria database"}, "values": {"sites": {"Sc1": {"Vzz_1e21_V_per_m2": 0.02}, "Sc2": {"Vzz_1e21_V_per_m2": -0.02}, "Zr": {"Vzz_1e21_V_per_m2": 0.03}, "Rh1": {"Vzz_1e21_V_per_m2": -0.86, "asymmetry": 0.0}, "Rh2": {"Vzz_1e21_V_per_m2": 1.08, "asymmetry": 0.0}}}, "ground_state": {"method": "r²SCAN", "program": "dft", "energy_above_hull_meV_per_atom": 14, "magnetic_order": "none"}, "notes_on_the_results": {"notes": ["At Sc1, a coarser mesh of k-points changes the gradient by 81%.", "At Sc2, a coarser mesh of k-points changes the gradient by 107%.", "At Zr, Rh1 and Rh2, a coarser mesh of k-points may change the gradient by up to a quarter, or by 0.04 × 10²¹ V/m² where it is small.", "At Sc1 the asymmetry comes out as 0.00, with Vzz along c (towards a neighbouring Rh), and 45Sc's coupling and highest NQR line as 0.131 and 0.028 MHz. Only Vzz is given as a value, and it shows only that the gradient is near zero, since in a metal so small a one may be mostly the k-mesh's noise.", "At Sc2 the asymmetry comes out as 0.00, with Vzz along c (towards a neighbouring Rh), and 45Sc's coupling and highest NQR line as 0.087 and 0.019 MHz. Only Vzz is given as a value, and it shows only that the gradient is near zero, since in a metal so small a one may be mostly the k-mesh's noise.", "At Zr the asymmetry comes out as 0.00, and 91Zr's coupling and highest NQR line as 0.109 and 0.033 MHz. Only Vzz is given as a value, and it shows only that the gradient is near zero, since in a metal so small a one may be mostly the k-mesh's noise."]}, "run_times": {"this_property": ["r²SCAN single point with electric field gradients (8 atoms, 2,916 k-points): 14 s on 16 vCPUs (AMD EPYC).", "r²SCAN single point with electric field gradients (8 atoms, 1,372 k-points): 22 s on 4 vCPUs (AMD EPYC).", "Together these used 5.2 vCPU-minutes."]}}